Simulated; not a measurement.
{"formula": "Ni3Rh3S8", "space_group": "R-3m", "property": "altermagnetism and spin splitting", "method": {"name": "r²SCAN", "program": "dft", "known_error": "Its classing of a given order agreed with a second analysis for all 137 antiferromagnets in our tests, so it is as sure as the calculated order and structure."}, "notes": ["The remaining notes are on the crystal's structure and ground state.", "Without a U, r²SCAN can turn an insulating sulfide or selenide with moments into a metal, as r²SCAN did GaV₄S₈ in our tests, though most such metals had no gap in HSE06 either."], "caution": "The crystal's structure or ground state is in some doubt; see the notes after the results.", "structure": {"cell": {"a": 6.834, "c": 16.586}, "sites": [["Ni", "3a", 0, 0, 0], ["Ni", "6c", 0, 0, 0.3758], ["Rh", "9d", 0.5, 0, 0.5], ["S", "6c", 0, 0, 0.2438], ["S", "18h", 0.1579, 0.8421, 0.0837]], "relaxed_in": "r²SCAN", "starting_structure": "a calculated one from the Alexandria database"}, "values": {"is_altermagnet": false, "largest_spin_moment_within_a_sphere_μB": 0.6}, "ground_state": {"method": "r²SCAN", "program": "dft", "energy_above_hull_meV_per_atom": 0, "magnetic_order": "antiferromagnetic"}, "notes_on_the_results": {"notes": ["In the calculated order, spins are opposed in all of the Ni1–Ni2 pairs at 4.01 Å and in all of the Ni2–Ni2 pairs at 4.12 Å. An element's sites are numbered as they come in the structure. The real crystal's pattern can be another.", "It isn't an altermagnet, since a translation takes one spin's atoms to the other's, which makes the two spins' bands the same at every k-point. None of the orders that were searched is one.", "The remaining notes are on the crystal's structure and ground state.", "DFT often gives a metal weak moments that the real one lacks, so this one's may not be real."]}}